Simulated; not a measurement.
{"formula": "Bi2PdO4", "space_group": "P4/ncc", "property": "dielectric response", "method": {"name": "r²SCAN perturbation theory, at 0 K", "program": "dft", "known_error": "In our tests of r²SCAN on salts of Pb or Bi, without spin–orbit coupling, the static permittivity was typically 17% from the measured one and up to 68% (12 crystals), and no electronic permittivity under 10 was compared with a measurement."}, "notes": ["The indices and the reflectance, at normal incidence, hold well below the gap and above the vibrations, and the polarisability is by Clausius and Mossotti's relation. A single permittivity is a mean over directions, and the single index and the reflectance follow from the mean electronic permittivity. The principal indices are listed lowest first, and the birefringence is their spread.", "Tensors have x along a and y in the plane of a and b, and a Born tensor is that of the atom at its site's listed position, with a row for each direction of the field.", "The listed frequencies are harmonic, at Γ and transverse, with each degenerate set given once. Stability away from Γ wasn't calculated."], "caution": "Some of these results are doubtful; see the notes after them.", "structure": {"origin_choice": 2, "cell": {"a": 8.654, "c": 5.948}, "sites": [["Bi", "8f", 0.0787, 0.9213, 0.25], ["Pd", "4c", 0.25, 0.25, 0.0811], ["O", "16g", 0.0432, 0.1406, 0.0879]], "relaxed_in": "r²SCAN", "starting_structure": "a measured one from the Crystallography Open Database"}, "values": {"static_permittivity": 18.5, "electronic_permittivity": 6.57, "ionic_permittivity": 12.0, "refractive_index": 2.56, "principal_refractive_indices": [2.551, 2.551, 2.588], "birefringence": 0.037, "reflectance_below_the_gap": 0.192, "electronic_polarisability_Å3_per_formula_unit": 17.3, "static_permittivity_tensor": [[14.7, 0, 0], [0, 14.7, 0], [0, 0, 26.1]], "electronic_permittivity_tensor": [[6.51, 0, 0], [0, 6.51, 0], [0, 0, 6.7]], "born_charges_e": [{"site": "Bi", "mean": 4.03, "tensor": [[3.72, 1.08, 0.11], [1.08, 3.72, 0.11], [-0.24, -0.24, 4.66]]}, {"site": "Pd", "mean": 1.35, "tensor": [[2.07, -0.28, 0], [0.28, 2.07, 0], [0, 0, -0.11]]}, {"site": "O", "mean": -2.35, "tensor": [[-1.94, -0.63, -0.53], [-0.42, -2.82, -0.09], [-0.56, 0.47, -2.3]]}], "infrared_active_frequencies_cm-1": [40, 79, 92, 125, 144, 184, 201, 248, 301, 393, 408, 472, 508, 522, 547], "permittivity_that_each_adds": [0.66, 0.0, 4.42, 0.04, 0.03, 2.23, 0.68, 1.08, 0.16, 0.91, 0.04, 1.39, 0.05, 0.25, 0.0], "other_optical_frequencies_cm-1": [46, 63, 67, 70, 75, 76, 90, 102, 115, 123, 126, 127, 132, 144, 159, 165, 169, 171, 211, 265, 283, 289, 291, 291, 292, 314, 339, 379, 391, 406, 406, 421, 454, 477, 478, 480, 481, 496, 514, 529, 544, 565, 567, 584, 584], "highest_polar_longitudinal_frequency_cm-1": 581}, "ground_state": {"method": "r²SCAN", "program": "dft", "energy_above_hull_meV_per_atom": 0, "magnetic_order": "none"}, "notes_on_the_results": {"notes": ["The k-mesh may be coarse for the vibrations. It wasn't refined further, since a small error in their forces would change the static permittivity by under 4%.", "The least direct gap is only 0.81 eV in r²SCAN, whose gaps are usually too narrow, and spin–orbit coupling is left out, so the electronic permittivity and the figures that follow from it may be far off.", "Of the 12.0 that the ions add to the mean permittivity, 4.42 comes from the vibration at 92 cm⁻¹ (kinetic energy 54% Pd, 33% Bi and 13% O), 2.23 from that at 184 cm⁻¹ (49% Pd, 33% Bi and 18% O) and 1.39 from that at 472 cm⁻¹ (82% O and 17% Pd). The lowest vibration that adds 0.1 or more is at 40 cm⁻¹ (89% Bi and 10% O), and adds 0.66. The polar vibrations' mean frequency, weighted by what each adds and taken over inverse squares, is 106 cm⁻¹.", "The lowest optical vibration's kinetic energy is 89% Bi and 10% O, and the highest one's 100% O.", "The structure's symmetry forbids piezoelectricity.", "The remaining notes are on the crystal's structure and ground state.", "The ground state's band edges weren't searched for again with spin–orbit coupling, so its gap with that may be too wide.", "In r²SCAN, a gap as narrow as this crystal's is often half the real one, or less."]}, "run_times": {"this_property": ["r²SCAN DFPT Γ-point phonons, permittivity and Born charges with their ground state (28 atoms, 54 k-points, further k-points of its own for the field's response): 3.5 min on 16 vCPUs (AMD EPYC)."]}}